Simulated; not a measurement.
{"material": "amorphous Si₅₁Ca₄₉ oxynitride with 26% N", "nominal_atomic_percent": {"Ca": 20.97, "N": 14.87, "O": 42.33, "Si": 21.83}, "how_its_cells_were_made": "The learned potential PET-MAD-S 1.6 cooled 6 melts of about 101 atoms (starting temperature 3800 to 4200 K) at 83 to 93 K/ps, with its pressure corrected to DFT's, to 45% of their starting temperature, and then to 300 K in a few ps. VASP, in r²SCAN+rVV10 without spin, then relaxed each glass's atoms and volume at 0 K. Springs kept the hot anions from pairing. So fast a quench leaves more disorder than a real glass has, and the composition may really crystallise or unmix.", "cell": "Number 4 of 6. One cell's values scatter about the glass's.", "atoms_in_the_cell": {"Ca": 22, "N": 16, "O": 44, "Si": 23}, "structure": {"method": "A learned potential's quench, last relaxed in r²SCAN+rVV10 by our DFT code.", "cubic_cell_side_angstrom": 11.24, "positions_angstrom": {"Ca": [[1.64, 6.97, 9.69], [9.55, 2.61, 5.95], [0.62, 2.94, 8.93], [8.11, 5.94, 7.71], [0.39, 10.19, 0.13], [7.28, 7.27, 4.72], [1.55, 4.37, 1.3], [3.2, 1.11, 11.07], [9.1, 0.18, 9.55], [1.61, 4.3, 5.29], [5.08, 7.41, 8.62], [4.56, 2.85, 4.41], [7.1, 4.48, 2.92], [4.96, 10.77, 2.4], [10.68, 10.31, 4.97], [1.84, 1.07, 3.1], [7.07, 1.85, 0.48], [3.92, 6.62, 3.0], [6.34, 5.34, 10.95], [10.53, 6.1, 3.96], [2.53, 8.91, 5.26], [7.55, 9.95, 7.04]], "N": [[7.24, 1.49, 8.66], [0.81, 9.48, 9.07], [7.56, 0.29, 3.0], [6.66, 8.79, 3.05], [1.57, 8.5, 1.16], [7.97, 7.9, 0.74], [3.89, 4.51, 6.21], [9.78, 0.66, 0.8], [1.36, 0.0, 6.68], [0.46, 2.49, 1.97], [10.04, 1.27, 3.73], [8.98, 3.31, 1.85], [8.04, 3.59, 10.33], [7.37, 9.88, 10.01], [3.36, 3.57, 0.01], [5.46, 10.96, 7.41]], "O": [[9.73, 8.67, 10.11], [2.81, 2.34, 7.57], [9.22, 6.9, 5.96], [3.59, 4.32, 2.64], [8.28, 3.84, 7.48], [3.76, 7.04, 5.32], [0.26, 8.37, 5.77], [6.92, 2.74, 4.21], [0.5, 2.64, 6.59], [0.84, 1.21, 10.71], [0.79, 6.14, 0.23], [2.96, 0.01, 8.96], [4.01, 1.86, 2.03], [5.3, 0.65, 4.32], [5.84, 3.64, 1.21], [2.44, 2.04, 5.0], [3.14, 9.31, 7.56], [7.39, 0.89, 5.97], [7.35, 7.22, 9.43], [3.55, 8.96, 3.1], [9.12, 5.59, 0.41], [0.31, 5.79, 6.11], [9.42, 9.96, 2.76], [4.73, 9.47, 9.57], [1.35, 6.22, 2.81], [2.01, 4.78, 9.19], [5.97, 6.52, 6.78], [10.68, 3.36, 10.98], [10.46, 7.38, 1.92], [1.28, 10.08, 3.55], [10.66, 7.33, 8.13], [2.58, 10.87, 1.45], [5.33, 2.39, 6.78], [8.25, 9.52, 5.01], [4.12, 6.06, 10.07], [8.45, 6.32, 2.95], [5.41, 0.29, 11.22], [10.58, 3.9, 4.12], [9.62, 9.88, 7.78], [4.55, 3.83, 8.85], [9.79, 2.12, 8.64], [5.53, 9.05, 0.66], [5.69, 5.57, 4.39], [5.78, 6.57, 1.59]], "Si": [[4.24, 3.37, 1.46], [9.0, 6.8, 1.5], [10.77, 7.12, 6.48], [0.8, 7.1, 1.52], [7.89, 9.85, 3.46], [1.8, 10.38, 8.04], [10.28, 2.8, 2.93], [11.03, 1.88, 0.53], [4.8, 5.87, 5.74], [9.21, 3.94, 0.29], [8.3, 2.83, 8.79], [4.23, 10.39, 8.29], [9.29, 0.39, 2.47], [5.85, 10.08, 10.65], [10.53, 8.9, 8.66], [2.23, 9.52, 2.32], [3.46, 4.55, 9.88], [1.77, 1.63, 6.43], [6.82, 1.15, 4.36], [8.08, 8.4, 10.35], [4.13, 3.33, 7.36], [6.31, 1.19, 7.32], [6.46, 8.04, 1.58]]}}, "density": {"method": "The volume that VASP's r²SCAN+rVV10 gave after the learned potential's quench.", "known_error": "It was 4% from the measured density (root mean square) in 45 oxide glasses and dense films.", "g_per_cm3": 2.87}, "thermal_conductivity": {"method": "Calculated by the harmonic theory of Allen and Feldman, in r²SCAN+rVV10 without spin, by our plane-wave PAW DFT code. That relaxed the cell's atoms again at its volume, to 0.003 eV/Å, and found its force constants by perturbation theory, at 500 eV and Γ. They were interpolated to 4×4×4 wavevectors, with the long-ranged forces of the Born charges. A mode's diffusivity sums its couplings to the others by the heat flux, and we gave that sum's delta function a Gaussian's standard deviation of 1.2 meV, which is four spacings of the lower half of the modes. The modes have Bose–Einstein statistics, and the structure is frozen at every temperature. Anharmonicity, the long free paths of sound waves, any electrons' heat and a film's interfaces are left out.", "known_error": "It usually reads low, and it failed its check on films. For about 55 bulk oxide glasses at room temperature, it gave a median 0.8 of the measured value, and 0.65 to 1.1 for eight in ten. About a quarter of those were measured as diffusivities, which we multiplied by our own heat capacities. For 19 oxide and nitride films the median was 0.8 too, but that range was 0.5 to 1.6, and it predicted the changes between one laboratory's films no better than assuming none. In–Zn and In–Ga–Zn oxides read 0.45 to 0.75, and no oxide of Hf or Zr could be checked. Other temperatures are nearly unchecked, and the cold values can be much lower still, as Si₃N₄'s was at 100 K.", "at_300_k_w_per_m_k": 0.858, "along_x_y_and_z_at_300_k_w_per_m_k": [0.848, 0.901, 0.825], "by_temperature_w_per_m_k": {"100 K": 0.466, "150 K": 0.632, "200 K": 0.737, "250 K": 0.808, "300 K": 0.858, "400 K": 0.923, "500 K": 0.961, "600 K": 0.986}}, "dielectric_response": {"method": "Perturbation theory in r²SCAN+rVV10 by our DFT code, on a shifted 2×2×2 mesh, with the ions' part from the harmonic modes at Γ. One soft mode can dominate that part in a cell.", "known_error": "These weren't themselves checked against measurements. In 356 oxide cells both constants were a median 2% above those of a method in VASP, whose static constant erred by about 25% against measured oxides. That one was 1.6 to 1.8 times too high for five of nine films with much La or Zr, and only 0.4 to 0.6 of the four highest measured constants, those of Nb₂O₅, SrTa₂O₆, LaLuO₃ and a bismuth borate.", "electronic_dielectric_constant": 3.07, "static_dielectric_constant": 11.3, "mean_born_charges_e": {"Ca": 2.37, "N": -2.21, "O": -1.92, "Si": 2.95}}, "run_times": ["r²SCAN+rVV10 relaxation, perturbation theory with a field and Allen–Feldman sums in our DFT code (105 atoms): 551 s on 16 vCPUs (AMD EPYC)."]}